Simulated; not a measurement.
{"formula": "NaOsO3", "space_group": "Pnma", "property": "relaxed structure and ground state", "method": {"name": "revPBE+D3", "program": "dft", "in_general": "The crystal is relaxed with density functional theory in a plane-wave PAW code, using revPBE+D3, with spin. That is revPBE, a GGA functional, with the D3(BJ) correction for dispersion forces. DFT starts from a learned potential's guess (PET-MAD or PET-OMat) where that lies near the starting structure, and from the starting structure too where the guess goes far. A few collinear magnetic orders are tried wherever a moment survives, and the relaxation keeps the starting symmetry unless such an order lowers it. All this is at 0 K, for perfectly ordered crystals, without zero-point energy, spin–orbit coupling or a Hubbard U."}, "values": {"volume_Å3_per_atom": 10.91, "density_g_per_cm3": 7.95, "formation_energy_eV_per_atom": -1.21, "band_gap_eV": 0.14, "least_direct_gap_eV": 0.26, "magnetic_order": "antiferromagnetic", "net_spin_moment_μB_per_formula_unit": 0.0, "largest_atomic_spin_moment_μB": 0.78}, "structure": {"cell": {"a": 5.39, "b": 7.586, "c": 5.335}, "sites": [["Na", "4c", 0.0375, 0.25, 0.4911], ["Os", "4a", 0, 0, 0], ["O", "4c", 0.4896, 0.25, 0.5829], ["O", "8d", 0.2083, 0.5417, 0.7069]], "relaxed_in": "revPBE+D3", "starting_structure": "a calculated one from the Materials Project", "before_relaxation": {"space_group": "Pnma", "cell": {"a": 5.4, "b": 7.564, "c": 5.301}, "sites": [["Na", "4c", 0.0426, 0.25, 0.4888], ["Os", "4a", 0, 0, 0], ["O", "4c", 0.4769, 0.25, 0.5874], ["O", "8d", 0.2069, 0.5451, 0.7044]]}}, "notes_on_the_results": {"notes": ["Relaxed NaOsO₃: space group Pnma, 20 atoms in the primitive cell, 10.91 Å³ per atom, 7.95 g/cm³", "Neighbours: Na has 10 O (8 at 2.29 to 2.66 and 2 at 2.99 to 3.07 Å) [2 more O at 3.26 Å]. Os has 6 O at 1.95 Å [OsO₆ octahedron]. O1 has 2 Os at 1.95 Å (154° apart) and 4 Na (2 at 2.29 to 2.49 and 2 at 2.99 to 3.07 Å). O2 has 2 Os at 1.95 Å (153° apart) and 3 Na (1 at 2.32, 1 at 2.58 and 1 at 2.66 Å). The shortest Na–Os distance is 3.13 Å, Na–Na 3.73 Å and Os–Os 3.79 Å.", "Formation energy: −1.210 eV per atom, from bcc Na (space group Im-3m), hcp Os (space group P6_3/mmc) and O₂ molecules.", "Magnetism: antiferromagnetic, with no net moment. Spins are opposed in all of the Os–Os pairs at 3.79 Å and in none at 5.34 Å. The spins form alternating (110) layers, 2.2 Å apart. The pairs that O bridges at over 140° are Os–O–Os at 3.79 Å (153 to 154°), all opposed. The moments within atomic spheres, whose radii are about 0.4 of each atom's shortest bond and so grow with it, are Os ±0.78 μB.", "This is the lowest state found from 19 collinear starts. On the structure relaxed from parallel spins, rougher runs with fewer k-points give the states these energies in meV per Os, by the share of Os–Os pairs that are opposed: this order (all at 3.79 Å, none at 5.33 Å and none at 5.39 Å), −65; 5/6 at 3.79 Å, none at 5.33 Å and none at 5.39 Å, −18.5; 2/3 at 3.79 Å, none at 5.33 Å and none at 5.39 Å (0.5 μB on Os), −10.6; 2/3 at 3.79 Å, all at 5.33 Å and all at 5.39 Å (0.5 μB on Os), −10.0; no moments, 0. With each relaxed and with the full k-points, this state lies 70 meV per Os below the state without moments. The list leaves out further states, from −1.1 up.", "Band gap (revPBE+D3): 0.14 eV, indirect, from a point near k = (0, 0.25, 0.25) to a point near k = (0, 0.47, 0.03). The least direct gap is 0.26 eV, at a point near k = (0.26, 0.03, 0.26). Here k is in the reciprocal axes of the conventional cell."]}, "run_times": {"this_calculation": ["revPBE+D3 single point, 12 runs (20 atoms): from 6 s (96 k-points, light settings) to 21 s (392 k-points) on 4 vCPUs (AMD EPYC), summing to 2.4 min.", "revPBE+D3 single point, 13 runs (spin-polarised): from 8 s to 27 s (both of those: 40 atoms, 48 k-points, light settings) on 16 vCPUs, summing to 3.7 min.", "revPBE+D3 relaxation, 6 runs: from 7 s (20 atoms, 96 k-points, spin-polarised, 5 steps) to 60 s (40 atoms, 100 k-points, spin-polarised, 5 steps) on 16 vCPUs, summing to 2.2 min.", "revPBE+D3 single point (20 atoms, 96 k-points, spin-polarised, light settings): 20 s on 16 vCPUs (AMD EPYC).", "revPBE+D3 single point with band energies, 4 runs (20 atoms, 200 k-points, spin-polarised): from 8 s (bands at 10 k-points) to 18 s (bands at 182 k-points) on 16 vCPUs (AMD EPYC), summing to 52 s.", "s-dftd3, D3 dispersion energies at several volumes (20 atoms): 1 s on 4 vCPUs (Intel Xeon).", "Together these used 2.1 vCPU-hours."]}}